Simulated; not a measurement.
{"material": "amorphous Si₃N₄", "defect": "Sc in place of Si", "method": "These results are calculated by density functional theory, in the hybrid HSE06 unless a key names another functional. The film is modelled by 6 periodic cells, with no surface, which were chosen from 32 for a low energy, a wide gap and few dangling bonds. First learned NEP potentials quenched them from the melt at about 20 K/ps and a chosen density, with springs against gas molecules, and the learned PET-MAD-S 1.6 annealed those. r²SCAN then aged each by keeping whichever of over 100 local disturbances lowered it, and r²SCAN+rVV10 relaxed it to zero stress. Plain r²SCAN then relaxed its atoms once more. Each site is a random Si atom of a cell. The film only relaxes about the defect, and isn't melted or annealed with it, so an impurity that was there during growth may be bonded otherwise. Our plane-wave PAW DFT code relaxed each charge at fixed volume and spin, first in r²SCAN (500 eV) from distorted starts and from the neighbouring charges' structures, and then in HSE06 (450 eV) from the best of those, at Γ. Spin–orbit coupling and zero-point motion are left out. Charged cells have Kumagai and Oba's correction, and vertical levels that of Gake et al., both in our own code, with the film's dielectric constants from perturbation theory in r²SCAN, at Γ in one to three of its cells.", "known_error": "In our tests, mostly on vacancies, H and main-group guests in oxides and nitrides, a site's thermodynamic level in HSE06 moved by 0.05 eV in VASP at the same structures (root mean square), by 0.2 in a cell four times as large, and by 0.2 with 60% more starts, which moved a mean of six sites by 0.1. Most hardly moved, and a few by 1 eV or more. Those starts moved HSE06's vertical levels by 0.4 eV, and formation energies in both HSE06 and r²SCAN by 0.2, apart from two sites in Si₃N₄. Where we compared them, HSE06's gaps of such cells lay from about 1.5 eV under measured ones (SiO₂ and AlN) to about 1 over (Nb₂O₅), so whether a level near an edge is in a real film's gap isn't settled.", "check_against_measurements": "We found no measured level of an identified defect in an amorphous nitride. In HSE06, eleven vertical levels in amorphous oxides were 0.9 eV from measured absorption, photoemission and detrapping energies (root mean square), which misses our bar of 0.6, though an absorption also has the attraction that these leave out. The error in a change was 1.2 eV, against 2.1 for predicting none. HSE06's thermodynamic levels in two silicate glasses failed against redox potentials in melts: under 80% of pairs were in order, and changes were worse than predicting none. A melt compensates each charge and these cells don't, and the errors follow the defect's charge, by about 1 eV for each unit.", "definitions": "A level is the Fermi level at which two relaxed charges are equal in energy, whatever barrier lies between them. A vertical level keeps the atoms of its first charge, and has no attraction between electron and hole. Each method's edges are its own highest filled and lowest empty levels of the same cell with nothing added. They can be tail states, and they and the film's own traps can lie on the miscoordinated atoms that a fast quench leaves. U is the level at which a charge gains an electron less that at which it loses one. It is given only at sites where every carrier is on or beside the defect, and the spin on the Sc changes in both steps with no bond between anions made or broken, so its mean needn't be the difference of the mean levels. A carrier counts as spread if under about half of it lies in a sphere of 15 atoms' volume. So small a cell can't hold a shallow, hydrogen-like state. A state with no unpaired electron is spin-restricted. Each method has its own state of each charge, which is the lowest that it found, except that one with a spread carrier has to be 0.7 eV lower to count, and one with a carrier trapped elsewhere 0.5 eV. Charges that weren't tried can be lower, as the film itself can trap further carriers. A bond is any contact within 0.45 Å of the covalent radii's sum that no third atom bridges at over 80°. Formation energies have the Fermi level at the method's own valence edge, and exchange atoms with hcp Sc and Si. They leave out what the glass itself gained, where undoing the defect shows a gain. If the Sc held all the change, its formal valence would be the charge plus 4. An atom's spin or share is that in its Voronoi cell.", "charges_tried": ["0", "−1"], "site": "1 of 6", "place_angstrom": [8.81, 0.06, 2.5], "bonds_of_the_Si_that_was_there_in_r2scan": "N at 1.72, N at 1.73, N at 1.77, N at 1.77 Å", "the_host_cells_atoms_by_number_of_bonds_in_r2scan": {"N": {"2": 2, "3": 59, "4": 3}, "Si": {"4": 47, "5": 1}}, "structure_before_relaxing_made_from_the_r2scan_host": {"lattice_angstrom": [[10.575, -0.064, 0.261], [-0.064, 10.598, 0.263], [0.263, 0.264, 11.013]], "positions_angstrom": {"N1": [5.86, 10.84, 11.1], "N2": [1.04, 10.21, 10.11], "N3": [1.37, 6.85, 0.72], "N4": [6.43, 2.37, 1.78], "N5": [6.8, 9.66, 8.43], "N6": [8.39, 6.2, 10.45], "N7": [9.11, 1.7, 3.11], "N8": [3.41, 5.21, 10.64], "N9": [2.42, 2.71, 6.55], "N10": [6.67, 8.37, 11.04], "N11": [2.14, 8.82, 8.37], "N12": [4.31, 4.57, 7.54], "N13": [10.57, 7.93, 3.21], "N14": [2.46, 6.14, 8.75], "N15": [5.8, 4.85, 0.33], "N16": [7.61, 4.13, 3.67], "N17": [10.26, 10.36, 1.89], "N18": [6.0, 1.8, 7.98], "N19": [4.03, 0.7, 6.29], "N20": [7.78, 2.88, 6.27], "N21": [1.61, 2.52, 3.01], "N22": [7.38, 2.46, 10.07], "N23": [0.66, 5.0, 5.82], "N24": [8.38, 9.47, 3.97], "N25": [6.26, 0.21, 5.34], "N26": [8.85, 6.24, 7.53], "N27": [10.48, 2.3, 5.57], "N28": [8.78, 1.52, 8.12], "N29": [8.35, 6.68, 4.36], "N30": [3.2, 0.76, 8.81], "N31": [2.04, 1.33, 0.42], "N32": [7.31, 10.53, 1.84], "N33": [10.16, 8.44, 5.83], "N34": [1.06, 0.19, 6.83], "N35": [1.49, 5.61, 3.24], "N36": [4.04, 6.52, 1.69], "N37": [0.43, 5.0, 10.42], "N38": [5.37, 7.15, 4.33], "N39": [10.44, 2.09, 10.45], "N40": [3.53, 3.65, 1.97], "N41": [6.86, 6.54, 2.11], "N42": [10.54, 3.8, 8.13], "N43": [7.3, 8.27, 6.18], "N44": [0.49, 6.99, 7.58], "N45": [6.46, 5.39, 5.93], "N46": [9.54, 5.72, 2.01], "N47": [3.12, 4.54, 4.73], "N48": [3.68, 8.89, 10.78], "N49": [2.29, 3.32, 9.22], "N50": [8.63, 10.54, 10.34], "N51": [7.07, 4.43, 8.45], "N52": [9.64, 9.11, 8.41], "N53": [4.94, 8.86, 2.1], "N54": [4.69, 2.59, 10.42], "N55": [8.99, 0.14, 5.95], "N56": [4.15, 0.78, 2.23], "N57": [5.3, 2.98, 5.49], "N58": [2.66, 7.0, 5.89], "N59": [3.76, 9.32, 4.57], "N60": [6.28, 6.78, 8.38], "N61": [2.3, 9.06, 2.24], "N62": [4.75, 8.52, 6.75], "N63": [8.3, 3.71, 0.99], "N64": [0.56, 10.64, 4.13], "Si65": [5.8, 1.62, 9.67], "Si66": [0.72, 9.53, 2.73], "Si67": [7.63, 9.87, 5.49], "Si68": [2.42, 4.09, 3.21], "Si69": [3.72, 9.75, 2.94], "Si70": [4.95, 8.96, 0.35], "Si71": [2.12, 7.3, 7.59], "Si72": [2.7, 9.78, 9.67], "Si73": [0.77, 0.85, 11.01], "Si74": [4.17, 4.9, 0.93], "Si75": [7.39, 2.81, 8.03], "Si76": [10.58, 10.13, 5.98], "Si77": [6.89, 6.89, 5.23], "Si78": [8.92, 1.62, 9.87], "Si79": [9.34, 8.07, 4.35], "Si80": [0.84, 3.38, 6.35], "Si81": [9.26, 5.02, 0.46], "Si82": [5.87, 5.29, 7.54], "Si83": [10.4, 5.42, 7.49], "Si84": [5.35, 7.23, 2.63], "Si85": [7.79, 5.95, 8.82], "Si86": [7.97, 2.89, 2.5], "Si87": [0.63, 3.56, 9.45], "Si88": [6.81, 3.87, 5.22], "Si89": [6.26, 8.34, 7.6], "Si90": [1.91, 5.74, 4.95], "Si91": [9.7, 7.76, 7.34], "Si92": [5.56, 1.5, 6.33], "Si93": [8.32, 10.19, 8.65], "Si94": [6.71, 3.36, 0.37], "Si95": [3.34, 4.7, 8.97], "Si96": [7.46, 9.94, 11.36], "Si97": [8.1, 5.7, 3.0], "Si98": [3.16, 2.06, 9.98], "Si99": [0.45, 6.52, 2.19], "Si100": [6.74, 6.39, 0.4], "Si101": [1.89, 6.0, 10.43], "Si102": [9.05, 1.78, 6.37], "Si103": [2.88, 2.01, 1.82], "Si104": [3.81, 3.69, 6.05], "Si105": [0.2, 1.76, 3.68], "Si106": [4.66, 10.0, 5.84], "Si107": [2.61, 1.06, 7.12], "Si108": [0.65, 9.73, 8.48], "Si109": [2.79, 7.73, 1.17], "Si110": [4.08, 7.78, 5.33], "Si111": [5.81, 0.81, 1.54], "Sc112": [8.81, 0.06, 2.5]}}, "gap_in_hse06_ev": 4.44, "gap_in_r2scan_ev": 3.48, "levels": [{"charges": "0/−1", "above_valence_edge_in_hse06_ev": 0.52, "below_conduction_edge_in_hse06_ev": 3.91, "above_valence_edge_in_r2scan_ev": 0.1, "notes_on_hse06": ["Here the spin changes on the atoms beside the Sc, and hardly on the Sc itself."]}], "vertical_levels": [{"from_charge": "0", "to_charge": "−1", "above_valence_edge_in_hse06_ev": 1.44, "below_conduction_edge_in_hse06_ev": 3.0}], "states_in_hse06": [{"charge": "0", "unpaired_electrons": 1, "carriers": "on or beside the defect", "lowest_of_the_charges_tried_at_fermi_levels": "below 0.52 eV", "formation_energy_in_r2scan_ev": 1.18, "bonds_of_the_added_Sc": "N at 1.99, N at 2.00, N at 2.03, N at 2.05, N at 2.69 Å", "atoms_with_most_spin": [{"atom": "N24", "spin": 0.68, "from_the_added_atom_angstrom": 2.0, "bonds": "Si at 1.74, Si at 1.74, Sc at 2.05 Å"}], "other_minima": [{"uncorrected_energy_over_this_in_hse06_ev": -0.14, "unpaired_electrons": 1, "carriers": "some trapped elsewhere in the film"}], "unpaired_electrons_tried_in_either_method": [1], "starts": {"HSE06": 3, "r²SCAN": 8}, "largest_force_ev_per_angstrom": 0.046, "relaxed_positions_of_atoms_that_moved_over_0.15_angstrom": {"N7": [9.28, 2.07, 3.11], "N17": [10.48, 10.35, 1.76], "N24": [8.28, 9.35, 4.16], "N32": [7.07, 10.3, 1.93], "Si67": [7.56, 9.79, 5.68]}}, {"charge": "−1", "unpaired_electrons": 0, "lowest_of_the_charges_tried_at_fermi_levels": "above 0.52 eV", "formation_energy_in_r2scan_ev": 1.28, "correction_included_in_hse06_ev": 0.13, "bonds_of_the_added_Sc": "N at 1.98, N at 1.99, N at 2.02, N at 2.07, N at 2.71 Å", "unpaired_electrons_tried_in_either_method": [0], "starts": {"HSE06": 1, "r²SCAN": 6}, "largest_force_ev_per_angstrom": 0.041, "relaxed_positions_of_atoms_that_moved_over_0.15_angstrom": {"N7": [9.24, 2.02, 3.13], "N17": [10.47, 10.35, 1.78], "N24": [8.17, 9.26, 4.09], "N32": [7.07, 10.41, 1.84], "N43": [7.32, 8.19, 6.31]}}]}